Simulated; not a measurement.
{"formula": "FrAtBr2", "space_group": "R-3m", "property": "refractive index and optical absorption", "method": {"name": "r²SCAN with spin–orbit coupling, by independent particles, with the shift that would give HSE06's gap without the coupling, and without excitons, local fields or phonons", "program": "dft", "known_error": "In our tests it missed 15 measured gaps of compounds of Tl, Pb or Bi by 0.4 eV on average, mostly too low, and eight refractive indices were 4% too high."}, "notes": ["Each transition is smeared by 0.1 eV, which limits how well an onset is placed.", "The remaining notes are on the crystal's structure and ground state.", "Nearly all the compounds of At and Fr from which the hull is built are copies of like elements' compounds, so a missing competing phase is likelier than usual.", "Spin–orbit coupling, left out unless a result names it, is strong in At. In our r²SCAN tests it raised four astatides' formation energies by 0.2 eV per At atom, lowered KAtF₄'s by as much, and narrowed the astatides' gaps by up to 0.9 eV.", "The gap of a halide in r²SCAN+rVV10 is typically 25 to 35% too narrow, by our tests.", "With spin–orbit coupling a gap in r²SCAN+rVV10 is usually too narrow, so it needn't be nearer the real one than the gap without."], "values": {"refractive_index_at_long_wavelengths": 2.02, "electronic_permittivity": 4.1, "refractive_index_at_589_nm": 2.14, "refractive_index_at_589_nm_by_polarisation": {"across c": 1.84, "along c": 2.63}, "birefringence_at_long_wavelengths": 0.631, "birefringence_at_589_nm": 0.787, "abbe_number": null, "onset_of_direct_absorption_at_1_per_μm_eV": 2.61, "onset_above_band_gap_eV": 0.39, "onset_of_direct_absorption_at_10_per_μm_eV": 4.09, "direct_absorption_at_589_nm_per_μm": 0, "efficiency_of_an_ideal_solar_cell_0.5_μm_thick_by_direct_absorption_percent": 8.1}, "structure": {"cell": {"a": 6.559, "c": 13.097}, "sites": [["Fr", "3a", 0, 0, 0], ["At", "3b", 0, 0, 0.5], ["Br", "6c", 0, 0, 0.2877]], "relaxed_in": "r²SCAN+rVV10", "starting_structure": "a guess, made by putting other elements into another crystal's structure, with its cell estimated from like compounds, by learned potentials and a fit to DFT's volumes"}, "ground_state": {"method": "r²SCAN+rVV10", "program": "dft", "energy_above_hull_meV_per_atom": 0, "magnetic_order": "none"}, "notes_on_the_results": {"notes": ["Every transition is moved up by 0.70 eV, which without the coupling would make the least direct gap 3.01 eV, as in HSE06. The coupling narrows r²SCAN's least direct gap by 0.42 eV, to 1.88 eV, which the shift makes 2.58 eV. It narrows r²SCAN's band gap by 0.38 eV, and the same change turns the 2.59 eV in HSE06 into 2.22 eV.", "Some polarisation reaches 1 per μm at 2.58 eV, and at 2.67 eV all of them do, a spread of 0.09 eV. By axis, it is first reached at 2.67 eV across c and 2.58 eV along c.", "Up to 10 eV, the mean ε₂, smoothed by 0.1 eV, has peaks of 0.94 at 2.9 eV, 10 at 4.9 eV and 5.0 at 9.0 eV.", "The mean index rises by 0.1538 from 656 to 486 nm, for an Abbe number of 7.4, which doesn't count, since the crystal absorbs at or near those wavelengths.", "Sunlight (AM1.5G) offers 10.3 mA/cm² above the band gap of 2.22 eV, of which a film 500 nm thick on a mirror, with no reflection at its front, absorbs 4.6 by direct transitions. With only the radiative loss of a perfect absorber with that gap, a film's efficiency would be 8.1%. With so indirect a gap a real film also absorbs with a phonon's help, as silicon does, and could be far more efficient.", "Without the coupling, by the same functional and shift, absorption would reach 1 per μm at 3.01 eV, which is 0.42 eV above its band gap of 2.59 eV; the index at 589 nm would be 2.15; the Abbe number would be 11.6; a film's efficiency would be 3.7%."]}, "run_times": {"this_property": ["r²SCAN single point, 2 runs (4 atoms): 6 s (4×4×4 k-mesh) and 11 s (7×7×7 k-mesh) on 4 vCPUs (Intel Xeon).", "r²SCAN single point with band energies, 3 runs (4 atoms, 4×4×4 k-mesh): from 7 s (bands at 11 k-points) to 12 s (bands at 62 k-points) on 4 vCPUs (Intel Xeon), summing to 28 s.", "HSE06 single point with band energies (4 atoms, 4×4×4 k-mesh, bands at 3 k-points): 23 s on 16 vCPUs (Intel Xeon).", "r²SCAN+SOC single point with band energies (4 atoms, 4×4×4 k-mesh, with a search for the band edges over many further k-points): 35 s on 16 vCPUs (Intel Xeon).", "r²SCAN+SOC single point with independent-particle optics (4 atoms, 80 k-points, 10,000-point k-mesh for the optics, 56 empty bands): 20 min on 16 vCPUs (Intel Xeon).", "r²SCAN single point with independent-particle optics (4 atoms, 80 k-points, 10,000-point k-mesh for the optics, 28 empty bands): 2.1 min on 16 vCPUs (Intel Xeon).", "r²SCAN single point with independent-particle optics (4 atoms, 5×5×5 k-mesh, 28 empty bands, k·p interpolation between the k-points): 1.7 min on 4 vCPUs (Intel Xeon).", "Together these used 6.3 vCPU-hours."]}}